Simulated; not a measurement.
{"formula": "Ba2Ag2S3", "space_group": "C2/m", "property": "spin–orbit splittings at the band edges", "method": {"name": "r²SCAN with spin–orbit coupling", "program": "dft", "known_error": "In our tests on 11 semiconductors with no atom heavier than tellurium, r²SCAN's split-off energies were typically 5% under the measured ones (in Carrier and Wei, arXiv:cond-mat/0403409), while its gaps are usually too narrow, and its spin splittings have had only one test against measurement (Sakano et al., arXiv:1205.3005)."}, "notes": ["The bands, and so the gap, were made self-consistent with spin–orbit coupling, with no atom moved.", "The crystal has an inversion, which with time reversal keeps every level twofold, so no band's spins are split.", "Coordinates of k are in the reciprocal axes of the conventional cell.", "The remaining notes are on the crystal's structure and ground state.", "r²SCAN+rVV10 puts Cu's and Ag's filled d levels too high, so such a compound's gap is typically 0.6 to 1.1 eV too narrow, and can close."], "values": {"r²SCAN_gap_without_the_coupling_eV": 1.6, "r²SCAN_gap_with_the_coupling_eV": 1.6, "valence_top_at": "zone-boundary point k = (1, 0, 0)", "conduction_bottom_at": "Γ", "valence_spin_splitting_meV": 0, "valence_spin_splitting_coefficient_α_eV_Å": 0, "conduction_spin_splitting_meV": 0, "conduction_spin_splitting_coefficient_α_eV_Å": 0}, "structure": {"cell": {"a": 12.314, "b": 4.209, "c": 7.682, "beta": 118.16}, "sites": [["Ag", "4i", 0.2298, 0, 0.1089], ["Ba", "4i", 0.4367, 0, 0.6799], ["S", "2a", 0, 0, 0], ["S", "4i", 0.1712, 0, 0.6834]], "relaxed_in": "r²SCAN+rVV10", "starting_structure": "a calculated one from the Alexandria database"}, "ground_state": {"method": "r²SCAN+rVV10", "program": "dft", "energy_above_hull_meV_per_atom": 44, "magnetic_order": "none"}, "notes_on_the_results": {"notes": ["Without the coupling, neither edge is a threefold level that lies clear of the other bands, so no split-off energy is given."]}, "run_times": {"this_property": ["r²SCAN single point, 2 runs (7 atoms): 8 s (54 k-points) and 14 s (225 k-points) on 4 vCPUs (AMD EPYC).", "r²SCAN single point with band energies, 2 runs (7 atoms, 54 k-points): 8 s (bands at 22 k-points) and 17 s (bands at 107 k-points) on 4 vCPUs (AMD EPYC).", "r²SCAN+SOC single point with band energies (7 atoms, 54 k-points, with a search for the band edges over many further k-points): 13 s on 16 vCPUs (AMD EPYC).", "Together these used 6.6 vCPU-minutes."]}}